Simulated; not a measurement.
{"formula": "Li2Mg3H8", "space_group": "Cmce", "property": "refractive index and optical absorption", "method": {"name": "r²SCAN by independent particles, moved to HSE06's gap, without excitons, local fields, phonons or spin–orbit coupling", "program": "dft", "known_error": "In our tests on 54 crystals with direct gaps over 1.2 eV, it missed the refractive index measured below the gap by 3% on average, while Abbe numbers were about a quarter too high, and absorption near the edge was often only half the measured."}, "notes": ["Coordinates of k are in the reciprocal axes of the conventional cell.", "The remaining notes are on the crystal's structure and ground state.", "The gap in r²SCAN is typically 20 to 30% too narrow, by our tests."], "values": {"refractive_index_at_long_wavelengths": 1.77, "electronic_permittivity": 3.12, "refractive_index_at_589_nm": 1.81, "refractive_index_at_589_nm_by_polarisation": {"along a": 1.82, "along b": 1.81, "along c": 1.81}, "birefringence_at_long_wavelengths": 0.014, "birefringence_at_589_nm": 0.016, "abbe_number": 24, "onset_of_direct_absorption_at_1_per_μm_eV": 5.02, "onset_above_band_gap_eV": 0.8, "onset_of_direct_absorption_at_10_per_μm_eV": 5.86, "direct_absorption_at_589_nm_per_μm": 0, "efficiency_of_an_ideal_solar_cell_0.5_μm_thick_by_direct_absorption_percent": 0.0}, "structure": {"cell": {"a": 5.934, "b": 11.318, "c": 8.172}, "sites": [["Li", "8f", 0, 0.1192, 0.391], ["Mg", "4a", 0, 0, 0], ["Mg", "8e", 0.25, 0.3546, 0.25], ["H", "8f", 0, 0.0176, 0.7601], ["H", "8f", 0, 0.2506, 0.2549], ["H", "16g", 0.2407, 0.1158, 0.9812]], "relaxed_in": "r²SCAN", "starting_structure": "a calculated one from the Alexandria database"}, "ground_state": {"method": "r²SCAN", "program": "dft", "energy_above_hull_meV_per_atom": 36, "magnetic_order": "none"}, "notes_on_the_results": {"notes": ["Every transition is moved up by 0.49 eV, which makes the least direct gap 4.22 eV, as in HSE06. That is also its band gap.", "The transition across r²SCAN's least direct gap, at the zone-boundary point k = (0, 1, 0), is forbidden or nearly so: its Kane energy 2|p|²/m is under 0.01 eV. The first transition at that point whose mean Kane energy is 1 eV or more lies 1.83 eV higher.", "Direct absorption that is under 1 per μm, but can still matter in a thick piece, begins at the least direct gap of 4.22 eV.", "Some polarisation reaches 1 per μm at 4.85 eV, and at 5.27 eV all of them do, a spread of 0.42 eV. By axis, it is first reached at 4.85 eV along a, 5.27 eV along b and 5.14 eV along c.", "Up to 11 eV, the mean ε₂, smoothed by 0.1 eV, has a peak of 8.9 at 7.4 eV.", "The onsets share the error of HSE06's gap. In our tests on crystals other than halides to which it gave 4 to 6 eV, HSE06 missed 14 measured band gaps by 0.4 eV on average, nearly always too narrow, and 28 edges of absorption by as much, either way."]}, "run_times": {"this_property": ["HSE06 single point with band energies (26 atoms, 32 k-points, bands at 1 k-point): 13 s on 16 vCPUs (Intel Xeon).", "r²SCAN single point with independent-particle optics (26 atoms, 72 k-points, 36-point k-mesh for the optics, 110 bands, k·p interpolation between the k-points): 71 s on 4 vCPUs (Intel Xeon).", "r²SCAN single point with independent-particle optics (26 atoms, 72 k-points, 1 k-point for the optics, 41 empty bands): 16 s on 4 vCPUs (Intel Xeon).", "Together these used 9.3 vCPU-minutes."]}}